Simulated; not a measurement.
{"formula": "GdInPo2", "space_group": "R-3m", "property": "relaxed structure and formation energy", "method": {"name": "r²SCAN+rVV10", "program": "our DFT code", "known_error": "On compounds with a large volume per atom in our tests, it missed measured formation enthalpies by 0.06 eV per atom and volumes by 1.7% on average."}, "notes": ["DFT took every step of the relaxation. No distortion of lower symmetry was looked for, except any that an order of spins or orbitals brings, so the crystal may be unstable against one.", "The values with spin–orbit coupling rest on a further run, with no atom moved and the spins started along c. All the others leave it out. In our tests on six compounds, our DFT code and VASP differed by 0.01 eV per atom on average in the coupling's effect on the formation energy.", "The hull is built from a list of measured and predicted phases of these elements, in the same method. Most of those were relaxed by a learned potential and then loosely by DFT, which in a few left the potential's cell as it was.", "Without spin–orbit coupling, which lowers free atoms of Tl, Pb, Bi and Po, the cohesive energy is too high.", "The density takes Po's mass number as 209.", "Our list of phases has no other structure of this formula, so none was compared.", "Nearly all the compounds of Po from which the hull is built are copies of like elements' compounds, so a missing competing phase is likelier than usual.", "Polonium has no stable isotope, so this crystal is radioactive.", "Its gap is called direct or indirect in the zone of the magnetic cell, which is twice as large as the crystal's primitive cell and folds its bands.", "Without spin–orbit coupling, the gap in r²SCAN+rVV10 of a compound of Pb, Bi or Po can be far wider than the real one, as it is in PbTe and Bi₂Te₃.", "With spin–orbit coupling a gap in r²SCAN+rVV10 is usually too narrow, so it needn't be nearer the real one than the gap without.", "r²SCAN+rVV10 can choose the wrong magnetic order, or give one to a crystal that really has none."], "values": {"formation_energy_eV_per_atom": -0.875, "energy_above_hull_meV_per_atom": 21, "cohesive_energy_eV_per_atom": 3.83, "band_gap_eV": 0.15, "gap_is_direct": true, "least_direct_gap_eV": 0.15, "density_g_per_cm3": 8.0, "volume_Å3_per_atom": 35.81, "magnetic_order": "antiferromagnetic", "kind_of_order_is_decided_in_this_method": true, "net_moment_μB_per_formula_unit": 0.0, "formation_energy_with_spin_orbit_eV_per_atom": -0.78, "band_gap_with_spin_orbit_eV": 0.0, "dimensions_of_bonding": 3, "is_polar": false, "nearest_neighbours_Å": {"Gd–Po": 3.2, "In–Po": 3.42}, "neighbours": {"Gd": "6 Po at 3.20 Å [octahedron]", "In": "6 Po at 3.42 Å [octahedron, angles 82 to 98°]", "Po": "3 Gd at 3.20 Å and 3 In at 3.42 Å"}, "lowest_mixture_of_other_formulas": [{"formula": "Gd2Po3", "space_group": "Fddd", "share_of_atoms": 0.625, "formation_energy_eV_per_atom": -1.317, "structure_is_by_analogy": true}, {"formula": "InPo", "space_group": "R3m", "share_of_atoms": 0.25, "formation_energy_eV_per_atom": -0.292, "structure_is_by_analogy": true}, {"formula": "In", "share_of_atoms": 0.125}], "energy_above_that_mixture_meV_per_atom": 21}, "structure": {"cell": {"a": 4.502, "c": 24.476}, "sites": [["Gd", "3a", 0, 0, 0], ["In", "3b", 0, 0, 0.5], ["Po", "6c", 0, 0, 0.2574]], "relaxed_in": "r²SCAN+rVV10", "before_relaxation": {"source": "a guess, made by putting other elements into another crystal's structure, with its cell estimated from like compounds, by learned potentials and a fit to DFT's volumes", "space_group": "R-3m", "cell": {"a": 4.603, "c": 25.326}, "sites": [["Gd", "3a", 0, 0, 0], ["In", "3b", 0, 0, 0.5], ["Po", "6c", 0, 0, 0.2603]]}}, "notes_on_the_results": {"notes": ["The formation energy is relative to ferromagnetic hcp Gd, fcc In and simple cubic Po.", "The relaxed crystal is itself among the listed phases, one built by analogy with a form of TlGdTe₂.", "With spin–orbit coupling any gap is at most 0.05 eV."]}, "run_times": {"relaxation_and_ground_state": ["Our DFT code, r²SCAN+rVV10 single point, 2 runs (4 atoms, spin-polarised): 34 s (64 k-points) and 56 s (392 k-points, light settings) on 4 vCPUs (Intel Xeon).", "Our DFT code, r²SCAN+rVV10 single point, 4 runs (8 atoms, 196 k-points, spin-polarised, light settings): 26 to 38 s each on 16 vCPUs (Intel Xeon), summing to 2.1 min.", "Our DFT code, r²SCAN+rVV10 relaxation, 5 runs (spin-polarised): from 43 s (4 atoms, 256 k-points, 5 steps) to 7.7 min (8 atoms, 968 k-points, 6 steps) on 16 vCPUs, summing to 15 min.", "Our DFT code, r²SCAN+rVV10 single point with band energies, 2 runs (8 atoms, 968 k-points, spin-polarised): 3.1 min (bands at 5 k-points) and 3.1 min (bands at 141 k-points) on 16 vCPUs (Intel Xeon).", "Our DFT code, r²SCAN+rVV10 single point with band energies (8 atoms, 48 k-points, bands at 11 k-points, spin-polarised): 77 s on 4 vCPUs (Intel Xeon).", "Our DFT code, r²SCAN+rVV10+SOC single point with band energies (8 atoms, 48 k-points, bands at 11 k-points): 2.8 min on 16 vCPUs (Intel Xeon).", "Together these used 7.2 vCPU-hours."]}}